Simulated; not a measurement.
{"material": "amorphous Ge₂₃Si₅Te₆₂Se₁₀", "nominal_atomic_percent": {"Ge": 23.0, "Se": 10.0, "Si": 5.0, "Te": 62.0}, "how_its_cells_were_made": "A learned potential (a NEP) cooled 6 melts of about 100 atoms (starting temperature 1200 K) at 0.7 K/ps, under 0.3 GPa, and another, PET-MAD, annealed them. VASP, in r²SCAN+rVV10 without spin, then relaxed each glass's atoms and volume at 0 K. The melts were cooled under a load, which was chosen to bring six trial glasses near their measured densities. So fast a quench leaves more disorder than a real glass has, and the composition may really crystallise or unmix.", "cell": "Number 5 of 6. One cell's values scatter about the glass's.", "atoms_in_the_cell": {"Ge": 23, "Se": 10, "Si": 5, "Te": 62}, "structure": {"method": "A learned potential's quench, last relaxed in r²SCAN+rVV10 by our DFT code.", "cubic_cell_side_angstrom": 14.967, "positions_angstrom": {"Ge": [[9.0, 10.95, 14.26], [0.66, 8.78, 13.83], [11.17, 5.29, 4.17], [13.6, 3.31, 12.39], [2.16, 1.15, 14.46], [5.29, 8.25, 9.13], [11.78, 5.2, 9.58], [1.77, 5.56, 12.53], [14.94, 14.08, 1.88], [0.8, 4.49, 7.4], [8.96, 12.04, 7.26], [11.03, 13.64, 11.78], [8.38, 8.07, 1.75], [0.9, 1.04, 6.66], [14.49, 7.25, 2.58], [2.78, 11.7, 0.36], [8.11, 6.37, 10.66], [11.36, 10.83, 14.94], [7.73, 14.22, 14.56], [12.53, 10.93, 3.31], [4.47, 0.66, 6.41], [2.94, 12.06, 11.54], [10.92, 13.78, 4.81]], "Se": [[7.6, 12.17, 0.78], [13.61, 0.87, 3.05], [9.61, 14.6, 6.74], [9.56, 0.02, 3.23], [9.21, 14.81, 10.42], [13.52, 0.59, 6.83], [10.65, 11.42, 4.8], [2.19, 13.25, 13.65], [8.17, 8.77, 14.3], [9.33, 11.55, 11.89]], "Si": [[4.05, 4.04, 0.25], [7.85, 13.12, 10.97], [13.27, 14.49, 4.83], [8.29, 0.57, 5.03], [5.42, 8.43, 3.76]], "Te": [[3.99, 3.05, 5.45], [7.38, 9.94, 3.59], [11.24, 8.87, 1.69], [5.29, 7.39, 1.41], [3.26, 9.86, 8.52], [5.27, 2.1, 14.07], [2.52, 0.38, 2.17], [13.13, 11.56, 13.12], [2.42, 14.02, 6.03], [7.13, 4.68, 8.83], [3.24, 9.63, 4.33], [14.64, 12.41, 4.6], [1.92, 6.39, 3.6], [4.75, 10.27, 14.41], [13.54, 4.86, 3.33], [8.01, 6.68, 6.33], [11.92, 12.9, 1.41], [14.39, 0.36, 14.32], [10.4, 3.01, 9.79], [0.49, 12.84, 10.69], [4.17, 5.82, 9.23], [5.58, 4.72, 2.11], [10.24, 14.81, 14.28], [3.14, 14.73, 9.9], [12.65, 1.63, 10.62], [5.57, 0.82, 8.85], [12.86, 10.35, 8.35], [12.95, 5.75, 11.84], [1.61, 6.78, 10.16], [4.45, 11.08, 6.35], [1.23, 3.05, 12.12], [13.13, 5.33, 7.3], [2.96, 9.3, 12.53], [13.61, 8.73, 4.79], [6.77, 12.1, 8.96], [6.44, 2.95, 10.98], [1.21, 3.1, 5.0], [11.12, 12.43, 8.93], [0.39, 6.34, 14.67], [7.47, 9.03, 7.76], [9.38, 4.67, 2.41], [0.1, 11.97, 8.05], [7.78, 4.78, 12.83], [6.53, 8.35, 11.44], [6.11, 14.31, 4.81], [1.74, 6.77, 6.33], [13.02, 2.73, 14.91], [10.99, 7.83, 5.01], [4.25, 5.67, 13.28], [0.75, 10.17, 1.03], [13.93, 9.29, 11.87], [1.61, 2.02, 8.96], [5.39, 6.58, 5.5], [1.74, 3.43, 1.03], [10.25, 7.3, 9.38], [6.06, 13.88, 12.54], [10.66, 3.77, 6.24], [7.91, 3.02, 5.33], [3.54, 12.78, 2.54], [10.79, 5.6, 0.17], [6.52, 0.87, 1.26], [10.09, 3.3, 13.73]]}}, "density": {"method": "The volume that VASP's r²SCAN+rVV10 gave after the learned potential's quench.", "known_error": "It was about 4% under the measured density in 32 chalcogenide glasses and films.", "g_per_cm3": 5.21}, "thermal_conductivity": {"method": "Calculated by the harmonic theory of Allen and Feldman, in r²SCAN+rVV10 without spin, by our plane-wave PAW DFT code. That relaxed the cell's atoms again at its volume, to 0.003 eV/Å, and found its force constants by perturbation theory, at 300 eV and Γ. They were interpolated to 4×4×4 wavevectors. The long-ranged forces of the Born charges are left out in this cell, where the filled and empty levels at that k-point, which may be a defect's, lie within 0.5 eV, and the levels there are smeared by 0.05 eV. A mode's diffusivity sums its couplings to the others by the heat flux, and we gave that sum's delta function a Gaussian's standard deviation of 0.29 meV, which is four spacings of the lower half of the modes. The modes have Bose–Einstein statistics, and the structure is frozen at every temperature. Anharmonicity, the long free paths of sound waves, any electrons' heat and a film's interfaces are left out.", "known_error": "It usually reads low, and it failed its check on changes. For about 35 chalcogenide glasses and films at room temperature, it gave a median of about 0.75 of the measured value, and 0.6 to 1.15 for eight in ten. Most bulk selenides read about 0.7, as did Ge₂Sb₂Te₅, the best-measured film, while one laboratory's films and two Te-rich glasses mostly read high. It followed the changes among bulk Ge–Ga–Se glasses, but among like tellurides it did worse than assuming none. Other temperatures are unchecked, and many such glasses soften or crystallise below 600 K.", "cautions": ["Some of these results are doubtful; see the notes after them."], "at_300_k_w_per_m_k": 0.133, "along_x_y_and_z_at_300_k_w_per_m_k": [0.14, 0.125, 0.132], "by_temperature_w_per_m_k": {"100 K": 0.126, "150 K": 0.13, "200 K": 0.131, "250 K": 0.132, "300 K": 0.133, "400 K": 0.133, "500 K": 0.133, "600 K": 0.133}, "notes_on_the_results": {"cautions": ["In this cell, some interpolated modes away from Γ are imaginary, and are left out."]}}, "run_times": ["r²SCAN+rVV10 relaxation, perturbation theory and Allen–Feldman sums in our DFT code (100 atoms): 2,958 s on 16 vCPUs (AMD EPYC)."]}